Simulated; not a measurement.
{"formula": "MgTiIrAl", "space_group": "F-43m", "property": "point defect", "of": {"defect": "Mg vacancy"}, "method": {"name": "r²SCAN supercell at one k-point, searched from several starting structures in PBEsol, corrected for its size, and set against HSE06's band edges", "program": "VASP 6.6.1, with our DFT code for the band edges and the permittivity, and pydefect 0.10.1 for the correction"}, "notes": ["Charges from +2 to −2 were calculated, in a supercell of 52 atoms whose images lie 9.8 Å apart. There, at one mean-value k-point, away from Γ, VASP relaxed eight defect structures with PBEsol, and then, with r²SCAN, the best at each charge that the defect held. A relaxation stops, often at its first step in the second functional, once it is predicted to gain under 4 meV more in the first or 8 meV in the second, and that gain is counted. One that runs out of steps may have up to 50 meV left. The size correction (after Kumagai and Oba) uses a static permittivity of 36.", "The remaining notes are on the crystal's structure and ground state.", "In an intermetallic compound, boride, carbide or silicide of a transition metal, the gap in r²SCAN can be too wide as well as too narrow."], "caution": "Some of these results are doubtful; see the notes after them.", "values": {"host_band_gap_eV": 1.62, "stable_charges": [-1, -2], "further_charges_may_be_stable": true, "transition_levels": [{"charges": "-1/-2", "above_valence_band_eV": null, "below_conduction_band_eV": null}], "formation_energy_with_fermi_level_at_valence_band_top_eV": {"-1": null, "-2": 1.08}, "formation_energy_with_fermi_level_in_mid_gap_eV": -0.54, "growth_for_these_energies": {"favours_the_defect": "most", "chemical_potentials_from_elements_at_0_K_eV": {"Mg": -0.04}, "in_equilibrium_with": ["the phases into which the crystal would decompose, in its place", "solid Mg₄₄Ir₇ from the Materials Project", "solid Mg₂IrAl from Alexandria", "solid Ti₁₃Ir₈Al₉ (structure by analogy)", "solid Ir₂TiAl from OQMD"]}}, "structure": {"cell": {"a": 6.215}, "sites": [["Mg", "4a", 0, 0, 0], ["Ti", "4c", 0.25, 0.25, 0.25], ["Ir", "4b", 0.5, 0.5, 0.5], ["Al", "4d", 0.75, 0.75, 0.75]], "relaxed_in": "r²SCAN", "starting_structure": "a calculated one from the Open Quantum Materials Database"}, "ground_state": {"method": "r²SCAN", "program": "our DFT code", "energy_above_hull_meV_per_atom": 7, "magnetic_order": "none"}, "notes_on_the_results": {"notes": ["Aligned by the mean electrostatic potential, HSE06's valence-band top lies 0.18 eV below r²SCAN's, and its conduction-band bottom 0.32 eV above r²SCAN's, whose gap is 1.12 eV with the supercell's settings. These values leave out spin–orbit coupling, which narrows the ground state's gap by 0.07 eV. Unless it is said below, a deep level stays put while those edges move, so its depth changes by that edge's shift.", "The level (−1/−2) isn't settled: at a charge of −1, its hole might trap itself in so polar a crystal, and no distortion that would trap it was calculated. It isn't known whether the defect can turn positive.", "At a charge of −2, its 4 nearest Ti (at first 2.69 Å away) move about 0.15 Å inwards, its 4 nearest Al (at first 2.69 Å away) move about 0.15 Å inwards, and its 6 nearest Ir (at first 3.11 Å away) move by under 0.05 Å on average.", "These energies put the crystal 7 meV per atom above its competing phases of other formulas, which is within the functional's error, so it is taken as level with them, which narrows the chemical potentials' range or fixes them.", "These further numbers aren't settled. With a calculated band mass of 1 free-electron masses, a hydrogen-like model would bind the hole at a charge of −1 by roughly 0.042 eV.", "Whether a charge more positive than −1 is stable isn't known, since that turns on an energy that this method can't give.", "These numbers aren't settled, and are only for information. With the Fermi level at the valence-band top, the formation energy came out at 1.02 eV or less at a charge of 0 and 1.04 eV or less at −1. A bound isn't a run's energy, but that of the next charge with a weakly bound carrier added.", "With the Fermi level less than 1.08 eV below the conduction-band bottom its energy is below zero, so it would form until it had pushed the Fermi level back."], "on_the_method": {"known_error": "This sort of defect wasn't checked systematically, but donors' levels deeper than 0.1 eV were 0.4 eV from measured ones on average, and anion vacancies' 0.6 eV; formation energies were 0.5 eV off for Schottky and Frenkel pairs, nearly all in halides, and a like calculation of neutral oxygen vacancies was 0.8 eV off."}}, "run_times": {"this_property": ["Our DFT code, r²SCAN single point (4 atoms, 6×6×6 k-mesh): 4 s on 4 vCPUs (Intel Xeon).", "Our DFT code, HSE06 single point with band energies (4 atoms, 6×6×6 k-mesh, bands at 2 k-points): 13 s on 16 vCPUs (Intel Xeon).", "Our DFT code, r²SCAN single point with band energies (4 atoms, 7×7×7 k-mesh, bands at 4 k-points): 5 s on 4 vCPUs (Intel Xeon).", "Our DFT code, r²SCAN DFPT Γ-point phonons, permittivity and Born charges with their ground state (4 atoms, 7×7×7 k-mesh, further k-points of its own for the field's response): 17 s on 4 vCPUs (Intel Xeon).", "pydefect, finite-size charge corrections, 7 runs: 2 s each on 4 vCPUs (Intel Xeon), summing to 14 s.", "Its runs, timed or not, include those on the perfect crystal, and any on an element, but not those behind its hull of competing phases."]}}